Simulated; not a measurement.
{"formula": "BiIn2SbTe4", "space_group": "P2/m", "property": "band gap", "method": {"name": "HSE06, without phonons or spin–orbit coupling, but for the values that name the coupling", "program": "dft", "known_error": "In our tests HSE06 closed several narrow gaps, of up to 0.3 eV, and an optical one of 0.75 eV. A zero can also be false where the real crystal has a lower symmetry."}, "notes": ["The calculation keeps the crystal's symmetry, so it could miss a gap that needs orbitals or charges to order, or atoms to pair."], "caution": "The crystal's structure or ground state is in some doubt; see the notes after the results.", "values": {"band_gap_eV": 0.0, "band_gap_with_spin_orbit_eV": 0.0}, "structure": {"cell": {"a": 7.767, "b": 4.486, "c": 7.802, "beta": 109.41}, "sites": [["Bi", "1a", 0, 0, 0], ["In", "1f", 0, 0.5, 0.5], ["In", "1g", 0.5, 0, 0.5], ["Sb", "1e", 0.5, 0.5, 0], ["Te", "2m", 0.2565, 0, 0.7588], ["Te", "2n", 0.252, 0.5, 0.2438]], "relaxed_in": "r²SCAN+rVV10", "starting_structure": "a calculated one from the Alexandria database"}, "ground_state": {"method": "r²SCAN+rVV10", "program": "dft", "energy_above_hull_meV_per_atom": 84, "band_gap_eV": 0.0, "band_gap_with_spin_orbit_eV": 0.0, "magnetic_order": "none"}, "notes_on_the_results": {"notes": ["The valence and conduction bands overlap, by at least 0.17 eV.", "When HSE06 is made self-consistent with spin–orbit coupling, any gap is still under 0.05 eV.", "The remaining notes are on the crystal's structure and ground state.", "The ground state's bands, in r²SCAN+rVV10, touch or overlap only slightly, and that functional can close a real gap.", "Spin–orbit coupling takes the ground state's density of states at the Fermi level from 0.04 to 0.09 per eV per atom."]}, "run_times": {"this_property": ["HSE06 single point with band energies (8 atoms, 54 k-points, bands at 6 k-points): 2.6 min on 16 vCPUs (AMD EPYC).", "HSE06+SOC single point with band energies (8 atoms, 54 k-points, bands at 3 k-points): 2.9 min on 32 vCPUs (AMD EPYC).", "Together these used 2.2 vCPU-hours."]}}